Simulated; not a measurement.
{"formula": "Ga2SiS", "space_group": "I-42d", "property": "Seebeck coefficient against doping and temperature", "of": {"carriers": "electrons"}, "method": {"name": "Boltzmann equation at a constant relaxation time, on r²SCAN's bands with spin–orbit coupling", "program": "The DFT code and BoltzTraP2 26.3.1", "known_error": "In our only tests with gaps over 1 eV in r²SCAN, on three oxides and TiCoSb, whose gaps reach 2.2 eV, it fell short of all 14 measured coefficients, typically by a third."}, "notes": ["BoltzTraP2 interpolated the bands from 457 k-points that symmetry leaves distinct, and misses further points near the edges by about 1 meV.", "Each mass is that of one parabolic band with as many electrons and the same conductivity or Seebeck coefficient.", "The values without an axis are for grains of all orientations side by side.", "While one sign of carrier conducts, the coefficient depends on how the relaxation time changes with energy, and not on its length. The second set of values has scattering in proportion to the density of states, which in doped crystals missed measurements by more, nearly always falling short, and sometimes had the wrong sign.", "Doping only moves the Fermi level in the static crystal's bands, which is crude at 10²¹ per cm³. Phonon drag and polarons are left out, and whether the crystal can be so doped or so heated isn't calculated.", "The remaining notes are on the crystal's structure and ground state.", "The gap in r²SCAN is typically 20 to 30% too narrow, by our tests."], "caution": "Some of these results are doubtful; see the notes after them.", "values": {"net_doping_per_cm3": [1e+18, 1e+19, 1e+20, 1e+21], "seebeck_coefficient_microvolt_per_K": {"300 K": [-515, -324, -161, -53], "600 K": [-636, -439, -250, -104], "900 K": [-703, -505, -312, -145]}, "seebeck_coefficient_with_scattering_by_density_of_states_microvolt_per_K": {"300 K": [-378, -196, -93, -18], "600 K": [-532, -338, -169, -44], "900 K": [-609, -412, -225, -74]}, "seebeck_coefficient_by_axis_microvolt_per_K": {"a": {"300 K": [-516, -326, -162, -55], "600 K": [-639, -442, -253, -108], "900 K": [-708, -510, -316, -150]}, "c": {"300 K": [-512, -322, -159, -50], "600 K": [-632, -435, -246, -98], "900 K": [-696, -498, -304, -136]}}, "conductivity_over_relaxation_time_1e18_per_ohm_m_s": {"300 K": [0.079, 0.77, 7.1, 64], "600 K": [0.07, 0.7, 6.8, 62], "900 K": [0.065, 0.65, 6.4, 59]}, "conductivity_over_relaxation_time_by_axis_1e18_per_ohm_m_s": {"a": {"300 K": [0.069, 0.68, 6.4, 59], "600 K": [0.063, 0.63, 6.1, 58], "900 K": [0.06, 0.59, 5.9, 56]}, "c": {"300 K": [0.098, 0.96, 8.7, 75], "600 K": [0.085, 0.84, 8.2, 72], "900 K": [0.077, 0.77, 7.5, 67]}}, "undoped_seebeck_coefficient_microvolt_per_K": {"900 K": -360}, "undoped_seebeck_coefficient_with_scattering_by_density_of_states_microvolt_per_K": {"900 K": -739}, "undoped_seebeck_coefficient_by_axis_microvolt_per_K": {"a": {"900 K": -316}, "c": {"900 K": -434}}, "undoped_conductivity_over_relaxation_time_1e18_per_ohm_m_s": {"900 K": 0.00078}, "undoped_conductivity_over_relaxation_time_by_axis_1e18_per_ohm_m_s": {"a": {"900 K": 0.00073}, "c": {"900 K": 0.00087}}, "undoped_carriers_of_each_sign_per_cm3": {"900 K": 8000000000000000.0}, "fermi_level_above_the_conduction_band_bottom_eV": {"300 K": [-0.07, -0.01, 0.07, 0.25], "600 K": [-0.23, -0.11, 0.02, 0.23], "900 K": [-0.41, -0.23, -0.04, 0.2]}, "conductivity_mass_in_electron_masses": {"300 K": [0.36, 0.36, 0.39, 0.44], "600 K": [0.4, 0.4, 0.41, 0.45], "900 K": [0.43, 0.43, 0.44, 0.47]}, "seebeck_mass_in_electron_masses": {"300 K": [1.2, 1.2, 1.5, 1.8], "600 K": [1.5, 1.5, 1.6, 1.9], "900 K": [1.7, 1.7, 1.7, 1.9]}, "highest_power_factor_over_relaxation_time_1e10_W_per_m_K2_s": {"300 K": 20, "600 K": 68, "900 K": 120}, "doping_at_that_power_factor_per_cm3": {"300 K": 2e+20, "600 K": 1e+21, "900 K": 1e+21}, "seebeck_coefficient_at_that_power_factor_microvolt_per_K": {"300 K": -119, "600 K": -104, "900 K": -145}, "gap_of_these_bands_eV": 1.66}, "structure": {"cell": {"a": 5.536, "c": 11.236}, "sites": [["Ga", "8d", 0.2392, 0.25, 0.125], ["Si", "4a", 0, 0, 0], ["S", "4b", 0, 0, 0.5]], "relaxed_in": "r²SCAN", "starting_structure": "a calculated one from the Alexandria database"}, "ground_state": {"method": "r²SCAN", "program": "dft", "energy_above_hull_meV_per_atom": 51, "magnetic_order": "none"}, "notes_on_the_results": {"notes": ["The bands have a gap of 1.66 eV, against a gap of 1.70 eV without spin–orbit coupling.", "Within 0.3 eV of their bottom, the conduction bands have minima at a point near k = (0.49, 0.47, 0.01) (2 valleys, in one spin–orbit branch), at the zone-boundary point k = (0.5, 0.5, 0) (2 valleys, in one spin–orbit branch, 0.01 eV higher), at the zone-boundary point k = (0.5, 0.5, 0) (2 valleys, 0.04 eV higher), at a point near k = (0, 0, 0.92) (2 valleys, 0.04 eV higher) and further off at other points. Here k is in the reciprocal axes of the conventional cell. Valleys with a barrier of under 15 meV between them count as one. Where the coupling parts the spins, a valley that is named for a point may lie beside it.", "The undoped values hang on the gap, and the coefficient above all on the assumption that electrons and holes have the same relaxation time. At 900 K they hold only for a perfect crystal, since a real one's defects can outnumber so few carriers. At 900 K the coefficient can be tens of μV/K off, since the sums count no state over 18 kT from the Fermi level. At 300 and 600 K the gap is too wide for the sums to give them.", "The highest power factor is sought among the dopings of 10¹⁷ to 10²¹ per cm³ that give the coefficient the carriers' own sign, and leave the Fermi level within 0.5 eV of the gap. At 600 and 900 K it is still rising at one of those limits."]}, "run_times": {"this_property": ["r²SCAN+SOC single point with band energies, 4 runs (8 atoms, 75 k-points): from 10 s (bands at 30 k-points) to 38 s (bands at 254 k-points) on 16 vCPUs (AMD EPYC), summing to 82 s.", "BoltzTraP2, band interpolation and Boltzmann transport (8 atoms, 20 bands, 457 irreducible k-points): 18 s on 4 vCPUs (AMD EPYC).", "BoltzTraP2, band interpolation and search for valleys (8 atoms, 20 bands, 457 irreducible k-points): 17 s on 4 vCPUs (AMD EPYC).", "Together these used 24 vCPU-minutes."]}}